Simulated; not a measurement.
{"formula": "FePd12Al3", "space_group": "P4/mmm", "property": "altermagnetism and spin splitting", "method": {"name": "r²SCAN", "program": "dft", "known_error": "Its classing of a given order agreed with a second analysis for all 137 antiferromagnets in our tests, so it is as sure as the calculated order and structure."}, "notes": ["These values belong to the calculated collinear order, which may well not be the real one, and another order would have others.", "The remaining notes are on the crystal's structure and ground state.", "r²SCAN puts the magnetic metals Cr, Fe and Co too low in energy beside many of their compounds, so one that has been made can seem unstable, most of all where that element is among its competing phases.", "r²SCAN can give a metal moments that are too large, or that the real one lacks, and can choose the wrong order."], "caution": "The crystal's structure or ground state is in some doubt; see the notes after the results.", "values": {"is_altermagnet": false, "largest_spin_moment_within_a_sphere_μB": 3.56}, "structure": {"cell": {"a": 3.879, "c": 15.396}, "sites": [["Fe", "1a", 0, 0, 0], ["Pd", "1c", 0.5, 0.5, 0], ["Pd", "1d", 0.5, 0.5, 0.5], ["Pd", "2h", 0.5, 0.5, 0.249], ["Pd", "4i", 0, 0.5, 0.124], ["Pd", "4i", 0, 0.5, 0.3744], ["Al", "1b", 0, 0, 0.5], ["Al", "2g", 0, 0, 0.2505]], "relaxed_in": "r²SCAN", "starting_structure": "a calculated one from the Alexandria database"}, "ground_state": {"method": "r²SCAN", "program": "dft", "energy_above_hull_meV_per_atom": 40, "magnetic_order": "antiferromagnetic", "kind_of_order_is_decided_in_this_method": false}, "notes_on_the_results": {"notes": ["In the calculated order, spins are parallel out to 13.98 Å, and opposed in all of the Fe–Fe pairs at 15.40 Å and in none at 15.51 Å. The real crystal's pattern can be another.", "It isn't an altermagnet, since a translation takes one spin's atoms to the other's, which makes the two spins' bands the same at every k-point. None of the orders that were searched is one.", "The remaining notes are on the crystal's structure and ground state.", "The magnetic order is undecided, since the lowest states are too close to rank with confidence."]}}